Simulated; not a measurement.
{"formula": "Ca3SiO4Br2", "space_group": "P-1", "property": "Seebeck coefficient against doping and temperature", "of": {"carriers": "electrons"}, "method": {"name": "Boltzmann equation at a constant relaxation time, on HSE06's bands with spin–orbit coupling, as our own script fitted them to its levels and r²SCAN's", "program": "The DFT code and BoltzTraP2 26.3.1", "known_error": "In our only tests with gaps over 1 eV in r²SCAN, on three oxides and TiCoSb, whose gaps reach 2.2 eV, it fell short of all 14 measured coefficients, typically by a third."}, "notes": ["BoltzTraP2 interpolated the bands from 349 k-points that symmetry leaves distinct, and misses further points near the edges by about 2 meV.", "Each mass is that of one parabolic band with as many electrons and the same conductivity or Seebeck coefficient.", "The values without an axis are for grains of all orientations side by side. In so low a symmetry the axes are the conductivity's principal ones, which are found anew at each doping and temperature.", "While one sign of carrier conducts, the coefficient depends on how the relaxation time changes with energy, and not on its length. The second set of values has scattering in proportion to the density of states, which in doped crystals missed measurements by more, nearly always falling short, and sometimes had the wrong sign.", "The highest power factor is sought among the dopings of 10¹⁷ to 10²¹ per cm³ that give the coefficient the carriers' own sign, and leave the Fermi level within 0.5 eV of the gap.", "Doping only moves the Fermi level in the static crystal's bands, which is crude at 10²¹ per cm³. Phonon drag and polarons are left out, and whether the crystal can be so doped or so heated isn't calculated.", "The remaining notes are on the crystal's structure and ground state.", "The gap in r²SCAN is typically 20 to 30% too narrow, by our tests."], "caution": "Some of these results are doubtful; see the notes after them.", "values": {"net_doping_per_cm3": [1e+18, 1e+19, 1e+20, 1e+21], "seebeck_coefficient_microvolt_per_K": {"300 K": [-371, -183, -55, null], "600 K": [-461, -266, -106, null], "900 K": [-517, -321, -145, null]}, "seebeck_coefficient_with_scattering_by_density_of_states_microvolt_per_K": {"300 K": [-324, -143, -31, null], "600 K": [-410, -218, -70, null], "900 K": [-464, -269, -103, null]}, "seebeck_coefficient_by_axis_microvolt_per_K": {"best conducting": {"300 K": [-371, -183, -55, null], "600 K": [-461, -267, -106, null], "900 K": [-518, -322, -146, null]}, "second": {"300 K": [-371, -183, -55, null], "600 K": [-461, -267, -107, null], "900 K": [-518, -322, -147, null]}, "third": {"300 K": [-370, -182, -54, null], "600 K": [-459, -265, -103, null], "900 K": [-514, -318, -141, null]}}, "conductivity_over_relaxation_time_1e18_per_ohm_m_s": {"300 K": [0.072, 0.72, 6.5, null], "600 K": [0.069, 0.69, 6.5, null], "900 K": [0.067, 0.67, 6.4, null]}, "conductivity_over_relaxation_time_by_axis_1e18_per_ohm_m_s": {"best conducting": {"300 K": [0.079, 0.79, 7.2, null], "600 K": [0.077, 0.76, 7.2, null], "900 K": [0.074, 0.74, 7.1, null]}, "second": {"300 K": [0.07, 0.69, 6.3, null], "600 K": [0.067, 0.67, 6.3, null], "900 K": [0.065, 0.65, 6.3, null]}, "third": {"300 K": [0.067, 0.67, 6.0, null], "600 K": [0.064, 0.64, 5.9, null], "900 K": [0.061, 0.61, 5.8, null]}}, "fermi_level_above_the_conduction_band_bottom_eV": {"300 K": [-0.04, 0.03, 0.19, null], "600 K": [-0.15, -0.02, 0.18, null], "900 K": [-0.27, -0.08, 0.16, null]}, "conductivity_mass_in_electron_masses": {"300 K": [0.39, 0.39, 0.43, null], "600 K": [0.41, 0.41, 0.44, null], "900 K": [0.42, 0.42, 0.44, null]}, "seebeck_mass_in_electron_masses": {"300 K": [0.39, 0.38, 0.4, null], "600 K": [0.39, 0.39, 0.41, null], "900 K": [0.4, 0.4, 0.42, null]}, "highest_power_factor_over_relaxation_time_1e10_W_per_m_K2_s": {"300 K": 2.5, "600 K": 7.2, "900 K": 14}, "doping_at_that_power_factor_per_cm3": {"300 K": 2e+19, "600 K": 1e+20, "900 K": 1e+20}, "seebeck_coefficient_at_that_power_factor_microvolt_per_K": {"300 K": -138, "600 K": -108, "900 K": -126}, "gap_of_these_bands_eV": 5.69}, "structure": {"cell": {"a": 5.962, "b": 7.598, "c": 8.407, "alpha": 103.02, "beta": 104.9, "gamma": 90.15}, "sites": [["Ca", "2i", 0.1231, 0.26, 0.0298], ["Ca", "2i", 0.3172, 0.9232, 0.7003], ["Ca", "2i", 0.321, 0.4252, 0.6988], ["Si", "2i", 0.3782, 0.746, 0.9876], ["O", "2i", 0.2145, 0.9142, 0.9665], ["O", "2i", 0.2169, 0.566, 0.9684], ["O", "2i", 0.3991, 0.2108, 0.8447], ["O", "2i", 0.4902, 0.7053, 0.8231], ["Br", "2i", 0.2055, 0.6011, 0.3963], ["Br", "2i", 0.2116, 0.0971, 0.3994]], "relaxed_in": "r²SCAN", "starting_structure": "a calculated one from the Materials Cloud three-dimensional crystals database, as copied in the data set Massive Atomic Diversity"}, "ground_state": {"method": "r²SCAN", "program": "dft", "energy_above_hull_meV_per_atom": 17, "magnetic_order": "none"}, "notes_on_the_results": {"notes": ["The bands are r²SCAN's, corrected by a fit to HSE06's own levels at 61 k-points. Near the edges the fit misses a point that is left out of it by about 21 meV, on average.", "The bands have a gap of 5.69 eV, against a gap of 5.12 eV in r²SCAN with spin–orbit coupling.", "Within 0.3 eV of their bottom, the conduction bands have minima at Γ (one valley). Near the valence band's top the fit misses one of HSE06's own levels by 63 meV.", "A null Seebeck coefficient at one doping is where the Fermi level would lie over 0.5 eV beyond the gap, which wasn't calculated.", "The remaining notes are on the crystal's structure and ground state.", "The crystal lies 17 meV per atom above another structure of this formula, one built by analogy with a form of Ca₃SiO₄Cl₂, in space group P2_1/c."]}, "run_times": {"this_property": ["r²SCAN+SOC single point with band energies, 8 runs (20 atoms, 36 k-points): from 16 s (bands at 7 k-points) to 1.7 min (bands at 64 k-points) on 16 vCPUs, summing to 6.9 min.", "Gaussian-process model of a hybrid's correction to the bands, 5 runs: 1 to 5 s each on 4 vCPUs (Intel Xeon), summing to 16 s.", "HSE06+SOC single point with band energies, 4 runs (20 atoms, 12 k-points, light settings): from 2.0 min to 2.4 min (both of those: bands at 12 k-points) on 16 vCPUs (AMD EPYC), summing to 8.6 min.", "BoltzTraP2, band interpolation and Boltzmann transport (20 atoms, 15 bands, 349 irreducible k-points): 7 s on 4 vCPUs (Intel Xeon).", "BoltzTraP2, band interpolation and search for valleys (20 atoms, 15 bands, 349 irreducible k-points): 4 s on 4 vCPUs (Intel Xeon).", "Together these used 4.2 vCPU-hours."]}}